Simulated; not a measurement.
{"formula": "Ca2BiFeO6", "space_group": "C2/m", "property": "surface energy and band edges", "of": {"face": "(1 1 0)", "termination": "half a plane of Fe, with O at 0.84 Å beneath it as cut"}, "method": {"name": "r²SCAN+U (U = 2.5 eV on Fe) on a slab", "program": "dft"}, "notes": ["The cut leaves half of one plane on each side, and a face that ends in a whole plane can have very different values.", "The cut breaks 14.7 Ca–O (2.42 to 2.90 Å) and 11.0 Fe–O (1.99 to 2.05 Å) bonds per nm², for the two new faces together.", "With a U, the d or f electrons at a face may have several states, and no other was sought.", "The slab is bare and stoichiometric. A learned potential (PET-OMat) chose its cut and starting positions, from which r²SCAN+U relaxed it, with its middle held.", "The values leave out spin–orbit coupling.", "The remaining notes are on the crystal's structure and ground state.", "In our tests on oxides, the gap in r²SCAN with a U missed measured ones by 0.5 eV on average, and was about as often too wide as too narrow.", "r²SCAN+U can choose the wrong magnetic order, or give one to a crystal that really has none."], "caution": "Some of these results are doubtful; see the notes after them.", "structure": {"cell": {"a": 9.647, "b": 5.623, "c": 5.609, "beta": 124.72}, "sites": [["Ca", "4i", 0.2482, 0, 0.7254], ["Bi", "2a", 0, 0, 0], ["Fe", "2d", 0, 0.5, 0.5], ["O", "4i", 0.255, 0, 0.1455], ["O", "8j", 0.0616, 0.255, 0.3178]], "relaxed_in": "r²SCAN+U (U = 2.5 eV on Fe)", "starting_structure": "a calculated one from the Alexandria database", "slab": {"atoms": 100, "thickness_A": 22.9, "surface_cell": {"a": 5.64, "b": 9.66, "gamma": 89.7}}}, "values": {"surface_energy_J_per_m2": null, "ionisation_energy_eV": null, "electron_affinity_eV": null}, "ground_state": {"method": "r²SCAN+U", "program": "dft", "energy_above_hull_meV_per_atom": 19, "magnetic_order": "antiferromagnetic"}, "notes_on_the_results": {"notes": ["More than 3.5 Å below the face, neighbouring atoms move 0.6 Å against each other as the slab relaxes, so it may no longer be a piece of this crystal. So its figures are unreliable, and none is given as a value."], "on_the_method": {"known_error": "None applies, since it gives no value."}}, "run_times": {"this_property": ["The learned potential PET-OMat, first guess at the structure, which DFT may not use (20 atoms): 7 s on 4 vCPUs (AMD EPYC).", "The learned potential PET-OMat, screening and relaxations of candidate slabs, 5 runs: from 61 s (at most 96 atoms, 1 face) to 12 min (at most 200 atoms, 4 faces) on 16 vCPUs, summing to 24 min.", "r²SCAN+U relaxation in a fixed cell, 7 runs (spin-polarised, cell with vacuum): from 68 s (60 atoms, 6 k-points, 6 steps) to 5.8 min (100 atoms, 12 k-points, 9 steps) on 16 vCPUs (AMD EPYC), summing to 17 min.", "r²SCAN+U single point, 16 runs (spin-polarised): from 14 s (20 atoms, 72 k-points) to 9.6 min (100 atoms, 60 k-points, cell with vacuum) on 16 vCPUs, summing to 33 min.", "r²SCAN+U single point with band energies, 4 runs (spin-polarised): from 8 s (20 atoms, 36 k-points, bands at 1 k-point) to 7.0 min (100 atoms, 12 k-points, bands at 22 k-points, cell with vacuum) on 16 vCPUs (AMD EPYC), summing to 18 min.", "HSE06 single point with band energies (20 atoms, 36 k-points, bands at 4 k-points, spin-polarised): 40 s on 16 vCPUs (AMD EPYC).", "HSE06 single point, 2 runs (spin-polarised, cell with vacuum): 3.5 min (40 atoms, 9 k-points) and 4.2 min (60 atoms, 6 k-points) on 16 vCPUs (AMD EPYC).", "Together these used 27 vCPU-hours.", "These runs were for 5 cuts of its faces together."]}}